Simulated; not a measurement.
{"formula": "WOCl4", "space_group": "I4", "property": "relaxed structure and ground state", "method": {"name": "r²SCAN0", "program": "dft", "in_general": "The crystal is relaxed with density functional theory in a plane-wave PAW code, using r²SCAN0, a hybrid of r²SCAN with a quarter of exact exchange, with spin. DFT starts from a learned potential's guess (PET-MAD or PET-OMat) where that lies near the starting structure, and from the starting structure too where the guess goes far. A few collinear magnetic orders are tried wherever a moment survives, and the relaxation keeps the starting symmetry unless such an order lowers it. All this is at 0 K, for perfectly ordered crystals, without zero-point energy, spin–orbit coupling, a Hubbard U or long-range dispersion forces. Here r²SCAN relaxes each crystal first and searches its magnetic orders. r²SCAN0 then relaxes it again on a coarser k-mesh, and its energy is corrected to the usual mesh by the change that r²SCAN shows between the two. In HSE06, where we tested it, that leaves an error of about 2 meV per atom in an insulator, and up to 20 in a metal. Where both functionals give a crystal no moments and a gap of over 0.15 eV, and r²SCAN shows that the coarser mesh displaces its structure, that is corrected in the same way."}, "structure": {"cell": {"a": 8.813, "c": 3.948}, "sites": [["W", "2a", 0, 0, 0], ["O", "2a", 0, 0, 0.4303], ["Cl", "8c", 0.0639, 0.7523, 0.9159]], "relaxed_in": "r²SCAN0", "starting_structure": "a measured one from the Crystallography Open Database", "before_relaxation": {"space_group": "I4", "cell": {"a": 8.48, "c": 3.995}, "sites": [["W", "2a", 0, 0, 0], ["O", "2a", 0, 0, 0.455], ["Cl", "8c", 0.0669, 0.7416, 0.9211]]}}, "values": {"volume_Å3_per_atom": 25.55, "density_g_per_cm3": 3.7, "formation_energy_eV_per_atom": -1.314, "band_gap_eV": 3.92, "least_direct_gap_eV": 4.1, "magnetic_order": "none"}, "measured": ["Measured at an unlisted temperature: a = 8.480 Å and c = 3.995 Å (Hess and Hartung, Zeitschrift für anorganische und allgemeine Chemie 344, 157, 1966; COD 1537407). The relaxed volume is 6.7% larger. In the measured cell, the relaxed fractional coordinates put every atom within 0.10 Å of its measured place."], "notes_on_the_results": {"notes": ["Relaxed WOCl₄: space group I4, 6 atoms in the primitive cell, 25.55 Å³ per atom, 3.70 g/cm³", "Neighbours: W has 2 O at 1.70 and 2.25 Å and 4 Cl at 2.28 Å [WO₂Cl₄ octahedron, uneven bonds, angles 82 to 98°]. O has 2 W at 1.70 and 2.25 Å (180° apart). Cl has 1 W at 2.28 Å. The shortest W–W distance is 3.95 Å.", "The strongest bonds, judged by their lengths, form chains, and the shortest contact between those is Cl–Cl at 3.80 Å.", "Formation energy: −1.314 eV per atom, from bcc W (space group Im-3m), O₂ molecules and Cl₂ molecules.", "Magnetism: no moments.", "r²SCAN had relaxed the crystal to 25.24 Å³ per atom.", "Band gap (r²SCAN0): 3.92 eV, indirect, from a point near k = (0.07, 0.73, 0.27) to Γ. The least direct gap is 4.10 eV, at a point near k = (0.08, 0.21, 0). On this structure r²SCAN's gap is 2.19 eV, and its least direct gap is 2.37 eV. Here k is in the reciprocal axes of the conventional cell."]}, "run_times": {"this_calculation": ["r²SCAN single point, 3 runs (6 atoms): from 4 s (45 k-points) to 10 s (81 k-points, spin-polarised) on 4 vCPUs (AMD EPYC), summing to 21 s.", "r²SCAN relaxation (6 atoms, 81 k-points, 10 steps): 38 s on 4 vCPUs (Intel Xeon).", "r²SCAN relaxation (6 atoms, 320 k-points, 2 steps): 4 s on 16 vCPUs (AMD EPYC).", "r²SCAN0 relaxation (6 atoms, 45 k-points, 8 steps): 1.8 min on 16 vCPUs (Intel Xeon).", "r²SCAN single point with band energies, 3 runs (6 atoms, 81 k-points): from 5 s (bands at 15 k-points) to 10 s (bands at 37 k-points) on 4 vCPUs, summing to 22 s.", "r²SCAN0 single point with band energies (6 atoms, 81 k-points, bands at 3 k-points): 21 s on 16 vCPUs (AMD EPYC).", "Together these used 40 vCPU-minutes."]}}